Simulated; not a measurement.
{"formula": "ScTaO4", "space_group": "P2/c", "property": "lattice thermal conductivity", "of": {"temperature_K": 300}, "method": {"name": "the phonons' Boltzmann equation with three-phonon, four-phonon and isotope scattering, and wave-like tunnelling between branches, on forces from r²SCAN", "program": "The DFT code, phono3py 4.13 and FourPhonon 1.3, with our own scripts for the force constants", "known_error": "In our test of r²SCAN near 300 K on 44 crystals that are bonded in three dimensions, it lay typically 13% above single crystals' measured values and 50% above polycrystals', and one in ten was off by a factor of 2."}, "notes": ["The crystal is taken as perfectly ordered, and any mixing of its elements on one kind of site, as in a solid solution, would usually lower the conductivity, and greatly if their masses differ widely.", "The conductivity is a mean over directions, for the perfect lattice as it is at 0 K, whether or not that survives to this temperature.", "The force constants were fitted to the forces in 118 randomly displaced supercells, with Born charges found by perturbation theory with r²SCAN.", "The strongest bonds set the cubic forces' share, which says little of a loosely held atom.", "The carriers' medians are weighted by the heat that each mode carries, and that of the free path needn't be the product of the other two. These medians follow whichever modes still carry the heat, so more scattering can raise them.", "Branches are counted from the lowest at each wavevector.", "The phonons' mesh has 729 wavevectors, and a listed mode's share of the heat is that of all its equivalent wavevectors together. The modes nearest Γ also stand for the longer waves that the mesh misses, so their shares, and those of the lowest frequencies, depend on the mesh.", "Tunnelling between branches is in the conductivity, and is left out of the shares of the heat and of the medians. Tunnelling isn't calculated again for any figure in grains, with one isotope or without four-phonon scattering.", "The grains' walls are taken to scatter every phonon.", "Wavevectors q are in the reciprocal axes of the conventional cell.", "The values leave out spin–orbit coupling.", "The remaining notes are on the crystal's structure and ground state.", "In a wide-gap oxide of Ti, V, Nb, Ta, Mo or W, the gap in r²SCAN is typically 0 to 15% below the measured edge of absorption, by our tests."], "caution": "The crystal's structure or ground state is in some doubt; see the notes after the results.", "structure": {"cell": {"a": 4.807, "b": 5.69, "c": 5.11, "beta": 91.42}, "sites": [["Sc", "2e", 0, 0.1771, 0.25], ["Ta", "2f", 0.5, 0.6778, 0.25], ["O", "4g", 0.2358, 0.1159, 0.5944], ["O", "4g", 0.2824, 0.3932, 0.0646]], "relaxed_in": "r²SCAN", "starting_structure": "a calculated one from the Materials Project"}, "values": {"conductivity_W_per_m_K": 9.4, "conductivity_by_axis_W_per_m_K": {"a": 9.7, "b": 6.8, "c": 12}, "isotopically_pure_conductivity_W_per_m_K": 9.5, "conductivity_in_100_nm_grains_W_per_m_K": 6.1, "lattice_thermal_diffusivity_mm2_per_s": 3.6, "isochoric_heat_capacity_MJ_per_m3_K": 2.66, "heat_carriers": {"median_free_path_nm": 42, "median_speed_km_per_s": 2.9, "median_lifetime_ps": 13, "percent_of_heat_capacity_that_carries_half_the_heat": 1.1}, "frequency_below_which_heat_is_carried_cm-1": {"50%": 71, "90%": 256}, "percent_of_heat_by_frequency_cm-1": {"0 to 50": 29, "50 to 100": 38, "100 to 150": 10, "150 to 200": 7, "200 to 250": 5, "250 to 300": 3, "300 to 350": 2, "350 to 400": 1, "over 400": 4}, "percent_of_heat_by_branch": {"1": 23, "2": 26, "3": 23, "4": 4, "5": 2, "6": 4, "7 to 36": 18}, "modes_that_carry_the_most_heat": [{"branch": 3, "at": "q = (1/9, 0, 0)", "equivalent_wavevectors": 2, "frequency_cm-1": 50, "speed_km_per_s": 6.3, "lifetime_ps": 46, "percent_of_heat": 3.3}, {"branch": 3, "at": "q = (0, 0, 1/9)", "equivalent_wavevectors": 2, "frequency_cm-1": 49, "speed_km_per_s": 6.5, "lifetime_ps": 41, "percent_of_heat": 2.9}, {"branch": 3, "at": "q = (0, 1/9, 0)", "equivalent_wavevectors": 2, "frequency_cm-1": 40, "speed_km_per_s": 6.0, "lifetime_ps": 47, "percent_of_heat": 2.4}, {"branch": 2, "at": "q = (0, 0, 1/9)", "equivalent_wavevectors": 2, "frequency_cm-1": 27, "speed_km_per_s": 3.8, "lifetime_ps": 96, "percent_of_heat": 2.3}, {"branch": 2, "at": "q = (1/9, 1/9, 0)", "equivalent_wavevectors": 4, "frequency_cm-1": 36, "speed_km_per_s": 3.9, "lifetime_ps": 48, "percent_of_heat": 2.1}, {"branch": 2, "at": "q = (1/9, 0, 0)", "equivalent_wavevectors": 2, "frequency_cm-1": 29, "speed_km_per_s": 3.7, "lifetime_ps": 78, "percent_of_heat": 1.9}, {"branch": 1, "at": "q = (1/9, 1/9, 0)", "equivalent_wavevectors": 4, "frequency_cm-1": 30, "speed_km_per_s": 2.9, "lifetime_ps": 76, "percent_of_heat": 1.8}, {"branch": 3, "at": "q = (0, 1/9, 1/9)", "equivalent_wavevectors": 4, "frequency_cm-1": 60, "speed_km_per_s": 5.7, "lifetime_ps": 20, "percent_of_heat": 1.8}], "heat_capacity_weighted_anharmonic_linewidth_percent_of_frequency": 1.6, "cubic_forces_at_classical_thermal_displacements_percent_of_harmonic": 14, "four_phonon_percent_of_heat_carrying_phonons_scattering": 3, "tunnelling_percent_of_conductivity": 4}, "ground_state": {"method": "r²SCAN", "program": "dft", "energy_above_hull_meV_per_atom": 0, "magnetic_order": "none"}, "notes_on_the_results": {"notes": ["The conductivity would be 3% higher without four-phonon scattering, and unchanged in the relaxation-time approximation.", "Our own correction for the longest sound waves, which phono3py's mesh samples poorly, gives 13% of the conductivity.", "A separate calculation of its harmonic spectrum, by frozen waves, found no imaginary mode at its own wavevectors.", "The remaining notes are on the crystal's structure and ground state.", "Learned potentials relaxed some other structures of this formula and put them higher, and DFT didn't calculate them, so one may still be lower."]}, "run_times": {"this_property": ["Drawing of randomly displaced supercells: 2 s on 4 vCPUs (Intel Xeon).", "r²SCAN single point, 36 runs: from 7 s (48 atoms, 12 k-points) to 42 s (60 atoms, 2×2×2 k-mesh) on 16 vCPUs, summing to 8.1 min.", "r²SCAN single point, 86 runs: from 8 s (36 atoms, 2×2×2 k-mesh) to 69 s (60 atoms, 6 k-points) on 4 vCPUs, summing to 27 min.", "r²SCAN DFPT permittivity and Born charges with their ground state (12 atoms, 72 k-points, 288-point k-mesh for the field's response in a reduced basis): 53 s on 16 vCPUs (AMD EPYC).", "phono3py and FourPhonon, phonon Boltzmann transport with three-phonon scattering and randomly sampled four-phonon processes, after a fit of force constants to given forces (12 atoms, 729 three-phonon q-points): 7.2 min on 16 vCPUs (Intel Xeon).", "Together these used 6.1 vCPU-hours."]}}